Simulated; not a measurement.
{"formula": "RbMg2Cd2As3", "space_group": "R-3m", "property": "spin–orbit splittings at the band edges", "method": {"name": "r²SCAN with spin–orbit coupling", "program": "dft", "known_error": "In our tests on 11 semiconductors with no atom heavier than tellurium, r²SCAN's split-off energies were typically 5% under the measured ones (in Carrier and Wei, arXiv:cond-mat/0403409), while its gaps are usually too narrow, and its spin splittings have had only one test against measurement (Sakano et al., arXiv:1205.3005)."}, "notes": ["The bands, and so the gap, were made self-consistent with spin–orbit coupling, with no atom moved.", "The crystal has an inversion, which with time reversal keeps every level twofold, so no band's spins are split."], "caution": "The crystal's structure or ground state is in some doubt; see the notes after the results.", "values": {"r²SCAN_gap_without_the_coupling_eV": 0.63, "r²SCAN_gap_with_the_coupling_eV": 0.55, "valence_top_at": "Γ", "conduction_bottom_at": "Γ", "valence_spin_splitting_meV": 0, "valence_spin_splitting_coefficient_α_eV_Å": 0, "conduction_spin_splitting_meV": 0, "conduction_spin_splitting_coefficient_α_eV_Å": 0}, "structure": {"cell": {"a": 4.438, "c": 36.682}, "sites": [["Rb", "3a", 0, 0, 0], ["Mg", "6c", 0, 0, 0.1974], ["Cd", "6c", 0, 0, 0.4143], ["As", "3b", 0, 0, 0.5], ["As", "6c", 0, 0, 0.2679]], "relaxed_in": "r²SCAN+rVV10", "starting_structure": "a calculated one, made by putting other elements into a structure from the Materials Project or the Crystallography Open Database and relaxing it with the learned potential PET-OMat"}, "ground_state": {"method": "r²SCAN+rVV10", "program": "dft", "energy_above_hull_meV_per_atom": 0, "magnetic_order": "none"}, "notes_on_the_results": {"notes": ["Without the coupling, neither edge is a threefold level that lies clear of the other bands, so no split-off energy is given.", "The remaining notes are on the crystal's structure and ground state.", "At its size, the gap in r²SCAN+rVV10 is typically 20 to 40% too narrow, by our tests, and can be under half the real one."]}, "run_times": {"this_property": ["r²SCAN single point, 2 runs (8 atoms): 7 s (50 k-points) and 11 s (196 k-points) on 4 vCPUs (Intel Xeon).", "r²SCAN single point with band energies, 2 runs (8 atoms, 98 k-points): 7 s (bands at 3 k-points) and 19 s (bands at 88 k-points) on 4 vCPUs (Intel Xeon).", "r²SCAN+SOC single point with band energies (8 atoms, 100 k-points, with a search for the band edges over many further k-points): 13 s on 16 vCPUs (AMD EPYC).", "Together these used 6.4 vCPU-minutes."]}}